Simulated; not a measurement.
{"formula": "MnTl2SiPo4", "space_group": "I-42m", "property": "relaxed structure and formation energy", "method": {"name": "r²SCAN+rVV10", "program": "our DFT code", "known_error": "On compounds with a large volume per atom in our tests, it missed measured formation enthalpies by 0.06 eV per atom and volumes by 1.7% on average."}, "notes": ["DFT took every step of the relaxation. No distortion of lower symmetry was looked for, except any that an order of spins or orbitals brings, so the crystal may be unstable against one.", "The values with spin–orbit coupling rest on a further run, with no atom moved and the spins started along c. All the others leave it out. In our tests on six compounds, our DFT code and VASP differed by 0.01 eV per atom on average in the coupling's effect on the formation energy.", "The hull is built from a list of measured and predicted phases of these elements, in the same method. Most of those were relaxed by a learned potential and then loosely by DFT, which in a few left the potential's cell as it was.", "In our tests the cohesive energies of 22 transition metals missed by 0.4 eV per atom on average, and a compound carries its elements' errors in proportion.", "Without spin–orbit coupling, which lowers free atoms of Tl, Pb, Bi and Po, the cohesive energy is too high.", "The density takes Po's mass number as 209.", "Our list of phases has no other structure of this formula, so none was compared.", "Nearly all the compounds of Po from which the hull is built are copies of like elements' compounds, so a missing competing phase is likelier than usual.", "Polonium has no stable isotope, so this crystal is radioactive.", "Its gap is called direct or indirect in the zone of the magnetic cell, which is twice as large as the crystal's primitive cell and folds its bands.", "Its band edges weren't searched for again with spin–orbit coupling, so its gap with that may be too wide. Its two gaps alone don't show whether spin–orbit coupling has inverted the bands.", "Without spin–orbit coupling, the gap in r²SCAN+rVV10 of a compound of Pb, Bi or Po can be far wider than the real one, as it is in PbTe and Bi₂Te₃.", "With spin–orbit coupling a gap in r²SCAN+rVV10 is usually too narrow, unless the bands are inverted, so it needn't be nearer the real one than the gap without.", "r²SCAN+rVV10 can choose the wrong magnetic order, or give one to a crystal that really has none."], "structure": {"cell": {"a": 8.617, "c": 7.021}, "sites": [["Mn", "2a", 0, 0, 0], ["Tl", "4c", 0, 0.5, 0], ["Si", "2b", 0, 0, 0.5], ["Po", "8i", 0.1731, 0.1731, 0.2705]], "relaxed_in": "r²SCAN+rVV10", "before_relaxation": {"source": "a guess, made by putting other elements into a structure that learned potentials had estimated from like compounds, and scaling its cell", "space_group": "I-42m", "cell": {"a": 8.682, "c": 7.6}, "sites": [["Mn", "2a", 0, 0, 0], ["Tl", "4c", 0, 0.5, 0], ["Si", "2b", 0, 0, 0.5], ["Po", "8i", 0.1742, 0.1742, 0.2494]]}}, "values": {"formation_energy_eV_per_atom": -0.172, "energy_above_hull_meV_per_atom": 33, "cohesive_energy_eV_per_atom": 3.02, "band_gap_eV": 0.44, "gap_is_direct": true, "least_direct_gap_eV": 0.44, "density_g_per_cm3": 8.46, "volume_Å3_per_atom": 32.58, "magnetic_order": "antiferromagnetic", "kind_of_order_is_decided_in_this_method": true, "net_moment_μB_per_formula_unit": 0.0, "formation_energy_with_spin_orbit_eV_per_atom": -0.073, "band_gap_with_spin_orbit_eV": 0.08, "dimensions_of_bonding": 3, "is_polar": false, "nearest_neighbours_Å": {"Si–Po": 2.65, "Mn–Po": 2.84, "Tl–Tl": 3.51}, "neighbours": {"Mn": "4 Po at 2.84 Å [tetrahedron, angles 96 to 117°]", "Tl": "2 Tl at 3.51 Å and 8 Po (4 at 3.57 and 4 at 3.71 Å)", "Si": "4 Po at 2.65 Å [tetrahedron, angles 105 to 112°]", "Po": "1 Si at 2.65 Å, 1 Mn at 2.84 Å (Si–Po–Mn 79°) and 4 Tl (2 at 3.57 and 2 at 3.71 Å)"}, "shortest_distances_of_other_pairs_Å": {"Mn–Si": 3.51, "Po–Po": 3.98}, "lowest_mixture_of_other_formulas": [{"formula": "TlPo", "space_group": "I4/mcm", "share_of_atoms": 0.5, "formation_energy_eV_per_atom": -0.211, "structure_is_by_analogy": true}, {"formula": "Mn4Si7", "space_group": "C2/m", "share_of_atoms": 0.196, "formation_energy_eV_per_atom": -0.298, "structure_is_from": "our own calculations"}, {"formula": "MnPo2", "space_group": "P-3m1", "share_of_atoms": 0.161, "formation_energy_eV_per_atom": -0.232, "structure_is_by_analogy": true}, {"formula": "Po", "space_group": "P3_221", "share_of_atoms": 0.143, "formation_energy_eV_per_atom": -0.024, "lies_below_the_elements_reference": true, "structure_is_by_analogy": true}], "energy_above_that_mixture_meV_per_atom": 33}, "notes_on_the_results": {"notes": ["The formation energy is relative to antiferromagnetic δ-Mn (lower in r²SCAN+rVV10 than its usual form), hcp Tl, diamond Si and simple cubic Po."]}, "run_times": {"relaxation_and_ground_state": ["Our DFT code, r²SCAN+rVV10 single point, 11 runs (spin-polarised): from 35 s (8 atoms, 108 k-points, light settings) to 2.5 min (16 atoms, 24 k-points, light settings) on 4 vCPUs, summing to 15 min.", "Our DFT code, r²SCAN+rVV10 single point, 3 runs (16 atoms, spin-polarised, light settings): from 45 s (32 k-points) to 65 s (64 k-points) on 16 vCPUs (Intel Xeon), summing to 2.7 min.", "Our DFT code, r²SCAN+rVV10 relaxation, 4 runs (spin-polarised): from 34 s (8 atoms, 4×4×4 k-mesh, 2 steps) to 3.2 min (16 atoms, 96 k-points, 4 steps) on 16 vCPUs (Intel Xeon), summing to 8.7 min.", "Our DFT code, r²SCAN+rVV10 single point with band energies, 3 runs (16 atoms, spin-polarised): from 40 s (96 k-points, bands at 3 k-points) to 2.3 min (96 k-points, bands at 54 k-points) on 16 vCPUs (Intel Xeon), summing to 4.2 min.", "Our DFT code, r²SCAN+rVV10+SOC single point with band energies (16 atoms, 24 k-points, bands at 11 k-points): 8.2 min on 16 vCPUs (Intel Xeon).", "Together these used 7.3 vCPU-hours."]}}